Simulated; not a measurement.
{"formula": "C17H15IO2S", "space_group": "P-1", "property": "electric field gradients and quadrupole couplings", "method": {"name": "r²SCAN+rVV10", "program": "dft", "known_error": "In our tests on 74 crystals, 83 quadrupole couplings of various elements lay typically 10% from the measured ones, and within 25% four times in five, though small ones can be far off."}, "notes": ["The gradients are for atoms at rest. Vzz is the tensor's principal value of largest size. A coupling is the size of eQVzz/h, for the isotope's tabulated quadrupole moment Q (Stone, IAEA, INDC(NDS)-0833, 2021). A site's number counts its element's sites in the structure's order.", "Spin–orbit coupling is left out, which can move the gradients at and beside I. In our tests it moved some heavy elements' by next to nothing, and Bi's in Bi₂Se₃ by over half.", "Our tests had no ²H. Where water or a CH₃, NH₃ or NH₄ group turns, a measured coupling is an average, and can be far smaller.", "The remaining notes are on the crystal's structure and ground state.", "In a crystal of molecules, the gap in r²SCAN+rVV10 was typically 35 to 45% narrower than by G₀W₀ in our tests."], "caution": "Some of these results are doubtful; see the notes after them.", "structure": {"cell": {"a": 7.377, "b": 9.542, "c": 11.332, "alpha": 75.72, "beta": 82.77, "gamma": 72.08}, "sites": [["C", "2i", -0.0095, 0.4066, 0.3851], ["C", "2i", 0.0048, 0.3112, 0.1925], ["C", "2i", 0.0448, 0.2852, 0.3145], ["C", "2i", 0.0591, 0.1939, 0.1303], ["C", "2i", 0.1394, 0.1373, 0.3666], ["C", "2i", 0.1532, 0.0461, 0.1842], ["C", "2i", 0.193, 0.0179, 0.3067], ["C", "2i", 0.2825, 0.8874, 0.3969], ["C", "2i", 0.2811, 0.9352, 0.5023], ["C", "2i", 0.3037, 0.9442, 0.715], ["C", "2i", 0.3534, 0.8635, 0.6218], ["C", "2i", 0.3754, 0.8791, 0.829], ["C", "2i", 0.4315, 0.3368, 0.0195], ["C", "2i", 0.4357, 0.2895, 0.7192], ["C", "2i", 0.4564, 0.3491, 0.2367], ["C", "2i", 0.4763, 0.7161, 0.6478], ["C", "2i", 0.4951, 0.7313, 0.8559], ["H", "2i", -0.0213, 0.4904, 0.6683], ["H", "2i", 0.0675, 0.575, 0.8543], ["H", "2i", 0.162, 0.566, 0.5882], ["H", "2i", 0.067, 0.37, 0.4687], ["H", "2i", 0.1895, 0.9564, 0.1352], ["H", "2i", 0.2064, 0.0573, 0.6977], ["H", "2i", 0.3356, 0.9439, 0.8995], ["H", "2i", 0.3118, 0.4385, 0.0186], ["H", "2i", 0.3318, 0.2794, 0.6635], ["H", "2i", 0.3592, 0.4626, 0.2197], ["H", "2i", 0.3845, 0.2564, 0.9864], ["H", "2i", 0.3822, 0.3941, 0.7515], ["H", "2i", 0.4559, 0.6333, 0.0452], ["H", "2i", 0.4699, 0.1919, 0.7951], ["H", "2i", 0.477, 0.3475, 0.4232], ["O", "2i", 0.1941, 0.0876, 0.4841], ["O", "2i", 0.209, 0.6931, 0.2959], ["S", "2i", 0.351, 0.701, 0.3759], ["I", "2i", 0.0129, 0.7575, 0.0526]], "relaxed_in": "r²SCAN+rVV10", "starting_structure": "a measured one from the Crystallography Open Database"}, "values": {"sites": {"C1": {"Vzz_1e21_V_per_m2": 0.93, "asymmetry": 0.51}, "C2": {"Vzz_1e21_V_per_m2": 1.97, "asymmetry": 0.19}, "C3": {"Vzz_1e21_V_per_m2": 2.4, "asymmetry": 0.22}, "C4": {"Vzz_1e21_V_per_m2": -2.89, "asymmetry": 0.55}, "C5": {"Vzz_1e21_V_per_m2": -3.41, "asymmetry": 0.81}, "C6": {"Vzz_1e21_V_per_m2": 1.96, "asymmetry": 0.36}, "C7": {"Vzz_1e21_V_per_m2": 1.95, "asymmetry": 0.63}, "C8": {"Vzz_1e21_V_per_m2": 1.12, "asymmetry": 0.32}, "C9": {"Vzz_1e21_V_per_m2": -3.41, "asymmetry": 0.54}, "C10": {"Vzz_1e21_V_per_m2": 2.96, "asymmetry": 0.22}, "C11": {"Vzz_1e21_V_per_m2": 1.9, "asymmetry": 0.89}, "C12": {"Vzz_1e21_V_per_m2": 2.74, "asymmetry": 0.21}, "C13": {"Vzz_1e21_V_per_m2": 0.66, "asymmetry": 0.21}, "C14": {"Vzz_1e21_V_per_m2": 1.92, "asymmetry": 0.13}, "C15": {"Vzz_1e21_V_per_m2": 2.84, "asymmetry": 0.04}, "C16": {"Vzz_1e21_V_per_m2": 2.66, "asymmetry": 0.28}, "C17": {"Vzz_1e21_V_per_m2": 3.28, "asymmetry": 0.24}, "H1": {"Vzz_1e21_V_per_m2": 2.73, "asymmetry": 0.04, "isotope": "2H", "quadrupole_coupling_size_MHz": 0.188, "highest_NQR_line_MHz": 0.143}, "H2": {"Vzz_1e21_V_per_m2": 2.87, "asymmetry": 0.09, "isotope": "2H", "quadrupole_coupling_size_MHz": 0.198, "highest_NQR_line_MHz": 0.153}, "H3": {"Vzz_1e21_V_per_m2": 2.77, "asymmetry": 0.02, "isotope": "2H", "quadrupole_coupling_size_MHz": 0.192, "highest_NQR_line_MHz": 0.145}, "H4": {"Vzz_1e21_V_per_m2": 2.82, "asymmetry": 0.04, "isotope": "2H", "quadrupole_coupling_size_MHz": 0.195, "highest_NQR_line_MHz": 0.149}, "H5": {"Vzz_1e21_V_per_m2": 2.89, "asymmetry": 0.07, "isotope": "2H", "quadrupole_coupling_size_MHz": 0.2, "highest_NQR_line_MHz": 0.153}, "H6": {"Vzz_1e21_V_per_m2": 2.86, "asymmetry": 0.06, "isotope": "2H", "quadrupole_coupling_size_MHz": 0.198, "highest_NQR_line_MHz": 0.151}, "H7": {"Vzz_1e21_V_per_m2": 2.86, "asymmetry": 0.06, "isotope": "2H", "quadrupole_coupling_size_MHz": 0.198, "highest_NQR_line_MHz": 0.151}, "H8": {"Vzz_1e21_V_per_m2": 2.78, "asymmetry": 0.04, "isotope": "2H", "quadrupole_coupling_size_MHz": 0.192, "highest_NQR_line_MHz": 0.146}, "H9": {"Vzz_1e21_V_per_m2": 2.79, "asymmetry": 0.03, "isotope": "2H", "quadrupole_coupling_size_MHz": 0.193, "highest_NQR_line_MHz": 0.146}, "H10": {"Vzz_1e21_V_per_m2": 2.78, "asymmetry": 0.06, "isotope": "2H", "quadrupole_coupling_size_MHz": 0.192, "highest_NQR_line_MHz": 0.147}, "H11": {"Vzz_1e21_V_per_m2": 2.82, "asymmetry": 0.03, "isotope": "2H", "quadrupole_coupling_size_MHz": 0.195, "highest_NQR_line_MHz": 0.148}, "H12": {"Vzz_1e21_V_per_m2": 2.77, "asymmetry": 0.03, "isotope": "2H", "quadrupole_coupling_size_MHz": 0.192, "highest_NQR_line_MHz": 0.145}, "H13": {"Vzz_1e21_V_per_m2": 2.76, "asymmetry": 0.02, "isotope": "2H", "quadrupole_coupling_size_MHz": 0.191, "highest_NQR_line_MHz": 0.144}, "H14": {"Vzz_1e21_V_per_m2": 2.81, "asymmetry": 0.03, "isotope": "2H", "quadrupole_coupling_size_MHz": 0.194, "highest_NQR_line_MHz": 0.147}, "H15": {"Vzz_1e21_V_per_m2": 2.88, "asymmetry": 0.08, "isotope": "2H", "quadrupole_coupling_size_MHz": 0.199, "highest_NQR_line_MHz": 0.153}, "O1": {"Vzz_1e21_V_per_m2": 14.5, "asymmetry": 0.32, "isotope": "17O", "quadrupole_coupling_size_MHz": 8.99, "highest_NQR_line_MHz": 2.64}, "O2": {"Vzz_1e21_V_per_m2": 16.5, "asymmetry": 0.27, "isotope": "17O", "quadrupole_coupling_size_MHz": 10.2, "highest_NQR_line_MHz": 3.03}, "S": {"Vzz_1e21_V_per_m2": -19.6, "asymmetry": 0.2, "isotope": "33S", "quadrupole_coupling_size_MHz": 32.9, "highest_NQR_line_MHz": 16.6}, "I": {"Vzz_1e21_V_per_m2": 107, "asymmetry": 0.05, "Vzz_axis": "towards a neighbouring C", "isotope": "127I", "quadrupole_coupling_size_MHz": 1778, "highest_NQR_line_MHz": 533}}}, "ground_state": {"method": "r²SCAN+rVV10", "program": "dft", "energy_above_hull_meV_per_atom": 198, "magnetic_order": "none"}, "notes_on_the_results": {"notes": ["By Löwdin's projections, I's p orbital along the axis of Vzz holds 1.09 electrons, and the two across it 1.94 each on average. These counts move charge from anions to cations, so they compare only between sites with like neighbours, and to about 0.03 electron. In our tests such counts followed large changes of a gradient, but not always those of about 10%.", "Where the asymmetry is near 1, Vzz's sign and axis say little.", "The remaining notes are on the crystal's structure and ground state.", "Its volume ends 5% smaller than in the measured structure from which it began. The calculation leaves out thermal and zero-point expansion."]}, "run_times": {"this_property": ["r²SCAN+rVV10 single point with electric field gradients (72 atoms, 60 k-points): 50 s on 16 vCPUs (Intel Xeon).", "r²SCAN+rVV10 single point (72 atoms, 60 k-points): 94 s on 16 vCPUs (Intel Xeon).", "Together these used 38 vCPU-minutes."]}}